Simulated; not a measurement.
{"fragment": "TiHBr3", "formula": "TiHBr3", "face": "Al₃Ti(110)", "about": "Part of a network of reactions for the thermal atomic layer deposition of Al3Ti on itself. The slab was cut from the crystal at rev-vdW-DF2's lattice (a = 3.833, c = 8.610 Å), and is 8.1 Å thick, with its lowest 57% of atoms held and Al outermost. In rev-vdW-DF2 it had the lowest surface energy of 23 endings of 9 low-index faces that aren't polar, each in its smallest cell, at chemical potentials midway between those of the film's equilibria with its two neighbouring solids. In rev-vdW-DF2's tests of this slab with Cl, CO and an adatom, a finer k-mesh than the energies' moved an energy of adsorption by up to 0.03 eV (1.9%), a wider cell (where the site was the same) by 0.007 eV (0.5%), and more held layers by 0.07 eV (4.5%), where the percentages are of those energies' mean size.", "method": "Plane-wave PAW DFT. rev-vdW-DF2 made the structures and vibrations, from starts that learned potentials proposed, and r²SCAN+rVV10, optB88-vdW and RPBE are single points on those structures. optB88-vdW is close kin to rev-vdW-DF2, so their agreement shows little, and RPBE has no dispersion, so it binds large fragments too weakly. A star marks what is adsorbed. Each fragment is alone in its cell on a clean face, where a film that grows is crowded and rough. Energies are electronic, with no zero-point energy unless they say so. The slab is Al66Ti18, with its lowest 48 atoms held, in a cell of 1.40 nm² by 25 Å, with a dipole correction. Its k-mesh is 2×2 shifted for structures and 3×3 shifted for energies, which are extrapolated from a Gaussian smearing of 0.2 eV. Each energy had a search for lower electronic states. rev-vdW-DF2's also tested for a magnet, and the other methods have spin only where it found one. Free molecules and solids were relaxed in rev-vdW-DF2 too, in cells and meshes of their own, and each method has one cutoff for them and the slab. Atoms count as bonded within 1.22 times the sum of their covalent radii plus 0.1 Å, and hollows of different stacking aren't told apart. Wavenumbers are with the slab held still, so by the reduced mass the stretch of a bond to one of its atoms is too low, by up to about half where that atom is much the lighter.", "search": "The learned potential PET-MAD relaxed 112 starts, which were made by docking it at random sites. It then tried 64 changes to the lowest. Another learned potential relaxed 144 more starts. DFT relaxed 2 of the proposed structures.", "known_errors": ["Against 9 binding energies of H, O and small molecules on Ru, Rh and Ir, derived from measurements, the mean absolute error was 0.33 eV (29% of the mean size) in rev-vdW-DF2, 0.49 (43%) in r²SCAN+rVV10, 0.33 (29%) in optB88-vdW and 0.29 (25%) in RPBE. In rev-vdW-DF2, all of them were too strong. RPBE's error is mostly that of NH₃ and two alkanes, which it binds too weakly or not at all. In rev-vdW-DF2, 7 differences between them of over 0.2 eV (0.61 on average) were 25% off, and 100% had the right sign. So rev-vdW-DF2 missed our pass mark (0.2 eV and 25%, with differences under 50% off and 85% right in sign). Trends between faces are barely tested. No measured case had a halogen, a precursor or a large ligand, or was on Mo or a compound.", "In all 26 whole reactions that were checked against tabulated enthalpies (of metal halides, carbonyls and RuO₄), all four methods put the way from the gaseous precursor to the film too far uphill, by a mean 1.6 to 1.9 eV a molecule (47% to 57% of the mean size). Their spread doesn't show this error, and how it's shared among the steps is unknown.", "A random 75 early fragments were searched again, about three times as hard and from another seed. In rev-vdW-DF2 that found a state over 0.1 eV lower (3% of a mean formation energy) in 6 of them, by at most 0.8 eV. The larger ones among them had had about 50 to 65 starts on PET-MAD, where later ones have 112."], "first_starts_that_became_something_else_on_PET-MAD": {"TiHBr2* + Br*": 5}, "formation_energy_eV": {"reaction": "Ti(solid) + 3 HBr(g) → TiHBr3* + H2(g)", "rev-vdW-DF2": -5.97, "r²SCAN+rVV10": -6.35, "optB88-vdW": -6.2, "RPBE": -4.85, "range": "1.50 eV, 26% of their mean size (0.38 eV without RPBE)", "signs": "agree"}, "in_rev-vdW-DF2": {"bonded": "Ti to 4 Al and 1 Ti; Br to 1 Al (×3); H to 1 Al", "bonds_to_the_slab_Å": {"Ti1–Ti(s)": [2.73], "Ti1–Al(s)": [2.81, 2.94, 2.99, 3.01], "Br2–Al(s)": [2.54], "Br3–Al(s)": [2.51], "Br4–Al(s)": [2.64], "H5–Al(s)": [1.73]}, "own_bonds_Å": {"Ti1–Br2": 2.57, "Ti1–Br3": 2.63, "Ti1–Br4": 2.53, "Ti1–H5": 1.85}, "bader_charge_e": -1.55, "bader_charges_e": {"Ti1": 1.17, "Br2": -0.69, "Br3": -0.71, "Br4": -0.66, "H5": -0.67}, "work_function_eV": {"clean": 4.3, "with_it": 4.58}, "d_band_centre_of_the_bonded_atoms_when_clean_eV": 1.23, "largest_move_of_a_slab_atom_Å": 0.1, "poses_and_their_eV_above_it_on_the_structures_mesh": [["Ti to 4 Al and 1 Ti; Br to 1 Al (×3); H to 1 Al", 0.0], ["Ti to 5 Al; Br to 1 Al (×3); H to 1 Al", 0.47]], "structure_Å": "Ti1 0.00 0.00 1.49; Br2 1.49 -1.80 2.57; Br3 1.64 1.77 2.55; Br4 -1.88 1.37 2.47; H5 -1.20 -1.39 1.68; Ti(s) 0.07 0.09 -1.24; Al(s) -1.34 -2.04 0.09; Al(s) 1.44 2.25 0.09; Al(s) 1.47 -2.10 0.05; Al(s) -1.34 2.24 0.04"}, "run_times": ["a search for a fragment's poses with the learned potential PET-MAD (89 atoms): 422 s on 16 vCPUs (AMD EPYC).", "relaxations with a learned potential, and not DFT (89 atoms): 15 s on one shared H100.", "rev-vdW-DF2 relaxation of a slab, 3 runs (84 to 89 atoms): 22 to 430 s each on 16 vCPUs (AMD EPYC, Intel Xeon).", "rev-vdW-DF2 single point on a slab, with a search for lower electronic states, 3 runs (84 to 89 atoms): 16 to 325 s each on 16 vCPUs (AMD EPYC).", "r²SCAN+rVV10 single point on a slab, with a search for lower electronic states, 2 runs (84 to 89 atoms): 87 to 113 s each on 16 vCPUs (AMD EPYC).", "optB88-vdW single point on a slab, with a search for lower electronic states, 2 runs (84 to 89 atoms): 23 to 27 s each on 16 vCPUs (AMD EPYC).", "RPBE single point on a slab, with a search for lower electronic states, 2 runs (84 to 89 atoms): 21 to 43 s each on 16 vCPUs (AMD EPYC, Intel Xeon).", "rev-vdW-DF2 force constants of an adsorbate by finite differences in the DFT code (89 atoms): 331 s on 16 vCPUs (AMD EPYC)."]}